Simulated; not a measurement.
{"formula": "SbTeSe3", "space_group": "P2_1/m", "property": "phonon spectrum", "method": {"name": "harmonic phonons by finite displacements in r²SCAN+rVV10", "program": "Our DFT code for the forces and phonopy 4.13 for the interpolation, with our own scripts for the force constants and sums", "known_error": "In our tests of r²SCAN, 11 of 136 crystals with a measured structure had an imaginary mode, and in 7 crystals whose lowest mode was at 20i to 73i cm⁻¹, VASP's lay within 9 cm⁻¹ of it."}, "notes": ["The force constants are from frozen waves at 8 distinct wavevectors, on a superlattice that is at least 8 Å across.", "The electrons are smeared by 0.15 eV, which weakens any anomaly that comes from the Fermi surface.", "The zone's boundary is listed only where a wave doubles the cell.", "In a metal an imaginary mode can depend on the functional: in our test on a compound without moments, one of about 70i cm⁻¹ in r²SCAN was a real 75 in PBEsol.", "The k-points can move a metal's low modes far: in our tests a denser mesh raised one by half in one metal, and made a large imaginary one real in another.", "The dispersion's lines are in the reciprocal axes of the conventional cell, and run from Γ up to the wave that doubles the primitive cell. A point with * is interpolated, which is least sure for the lowest branches, and can make a real mode imaginary. On a superlattice under 10 Å across, a low mode with * can be off by half or more, as one was in our test of HfVGe. A mode with * that lies below the lowest calculated one may be the interpolation's own error.", "A negative frequency is an imaginary one.", "Wavevectors q are in the reciprocal axes of the conventional cell.", "The values leave out spin–orbit coupling."], "caution": "Some of these results are doubtful; see the notes after them.", "structure": {"cell": {"a": 5.43, "b": 4.465, "c": 13.124, "beta": 86.29}, "sites": [["Sb", "2e", -0.0084, 0.25, 0.1256], ["Te", "2e", 0.0737, 0.25, 0.6335], ["Se", "2e", 0.3298, 0.25, 0.7942], ["Se", "2e", 0.7371, 0.25, 0.9677], ["Se", "2e", 0.7355, 0.25, 0.4365]], "relaxed_in": "r²SCAN+rVV10", "starting_structure": "a calculated one from the Alexandria database"}, "values": {"has_imaginary_modes": true, "most_imaginary_frequency_cm-1": -61, "most_imaginary_at": "q = (1/2, 1/2, 0)", "highest_frequency_cm-1": 237, "optical_frequencies_at_gamma_cm-1": [-60, -34, 30, 35, 46, 52, 52, 65, 71, 72, 88, 90, 100, 100, 112, 115, 130, 139, 139, 140, 154, 189, 193, 206, 206, 219, 235], "frequencies_at_zone_boundary_cm-1": {"q = (1/2, 1/2, 0)": [-61, -61, -25, -25, 23, 23, 49, 49, 52, 52, 71, 71, 89, 89, 103, 103, 113, 113, 126, 126, 136, 136, 169, 169, 181, 181, 207, 207, 226, 226], "q = (0, 0, 1/2)": [-59, -34, 10, 20, 23, 31, 34, 35, 46, 52, 58, 72, 82, 88, 98, 100, 104, 115, 116, 130, 139, 139, 149, 154, 189, 194, 204, 212, 219, 237], "q = (1/2, 1/2, 1/2)": [-59, -59, -25, -25, 23, 23, 47, 47, 52, 52, 71, 71, 95, 95, 103, 103, 110, 110, 127, 127, 136, 136, 169, 169, 182, 182, 207, 207, 226, 226], "q = (0, 1/2, 0)": [-49, -49, -22, -22, 19, 19, 48, 48, 56, 56, 73, 73, 95, 95, 103, 103, 111, 111, 129, 129, 140, 140, 167, 167, 182, 182, 207, 207, 227, 227], "q = (0, 1/2, 1/2)": [-47, -47, -26, -26, 21, 21, 51, 51, 56, 56, 68, 68, 100, 100, 105, 105, 108, 108, 128, 128, 140, 140, 167, 167, 183, 183, 206, 206, 227, 227], "q = (1/2, 0, 1/2)": [-46, -45, -5, 28, 33, 36, 40, 40, 45, 49, 65, 72, 74, 80, 96, 100, 102, 104, 132, 133, 134, 136, 144, 157, 189, 194, 205, 208, 223, 236], "q = (1/2, 0, 0)": [-46, -46, 25, 26, 27, 30, 43, 45, 46, 57, 63, 65, 70, 81, 90, 101, 102, 106, 132, 133, 134, 136, 146, 152, 190, 194, 203, 209, 222, 236]}, "dispersion_cm-1": {"(ζ, 0, 0)": {"ζ = 0": [-60, -34, 0, 0, 0, 30, 35, 46, 52, 52, 65, 71, 72, 88, 90, 99, 99, 112, 115, 130, 139, 139, 140, 154, 189, 193, 206, 206, 219, 235], "ζ = 1/4*": [-53, -39, 16, 19, 21, 29, 38, 45, 50, 61, 61, 69, 70, 85, 90, 100, 100, 109, 119, 133, 137, 140, 143, 153, 190, 194, 204, 208, 221, 235], "ζ = 1/2": [-46, -46, 25, 26, 27, 30, 43, 45, 46, 57, 63, 65, 70, 81, 90, 101, 102, 106, 132, 133, 134, 136, 146, 152, 190, 194, 203, 209, 222, 236]}, "(0, ζ, 0)": {"ζ = 0": [-60, -34, 0, 0, 0, 30, 35, 46, 52, 52, 65, 71, 72, 88, 90, 99, 99, 112, 115, 130, 139, 139, 140, 154, 189, 193, 206, 206, 219, 235], "ζ = 1/4*": [-61, -56, -24, 17, 32, 46, 47, 59, 69, 73, 77, 77, 85, 96, 105, 105, 110, 124, 126, 128, 137, 138, 141, 146, 178, 182, 204, 205, 221, 231], "ζ = 7/24*": [-62, -58, -27, 16, 35, 46, 50, 59, 70, 73, 75, 78, 86, 101, 103, 105, 111, 121, 123, 128, 138, 138, 147, 154, 177, 181, 205, 205, 222, 230], "ζ = 1/2": [-49, -49, -22, -22, 19, 19, 48, 48, 56, 56, 73, 73, 95, 95, 103, 103, 111, 111, 129, 129, 140, 140, 167, 167, 182, 182, 207, 207, 227, 227]}, "(0, 0, ζ)": {"ζ = 0": [-60, -34, 0, 0, 0, 30, 35, 46, 52, 52, 65, 71, 72, 88, 90, 99, 99, 112, 115, 130, 139, 139, 140, 154, 189, 193, 206, 206, 219, 235], "ζ = 1/4*": [-60, -34, 4, 13, 19, 26, 37, 39, 52, 55, 56, 72, 78, 88, 97, 99, 101, 112, 115, 130, 139, 139, 144, 154, 189, 194, 204, 210, 219, 236], "ζ = 1/2": [-59, -34, 10, 20, 23, 31, 34, 35, 46, 52, 58, 72, 82, 88, 98, 100, 104, 115, 116, 130, 139, 139, 149, 154, 189, 194, 204, 212, 219, 237]}}, "density_of_states": {"bin_width_cm-1": 20, "percent_of_modes": [1, 6, 11, 9, 8, 13, 13, 5, 3, 6, 7, 6], "percent_imaginary": 12.0}, "mean_frequency_cm-1": null, "zero_point_energy_meV_per_atom": null, "vibrational_entropy_J_per_K_mol_atoms": null, "isochoric_heat_capacity_J_per_K_mol_atoms": null}, "ground_state": {"method": "r²SCAN+rVV10", "program": "our DFT code", "energy_above_hull_meV_per_atom": 116, "magnetic_order": "none"}, "notes_on_the_results": {"notes": ["The imaginary modes weren't calculated again with more k-points, although too few can make one where the bands are steep.", "There are imaginary modes at 8 of the 8 wavevectors that were calculated. The lowest calculated mode is 61i cm⁻¹ at q = (1/2, 1/2, 0). It has 69% of its kinetic energy on Se and 26% on Sb. Se moves furthest. So the crystal, as calculated, would distort at 0 K, unless zero-point motion prevents it. Heat can make such a structure stable, which harmonic phonons can't show.", "The sums over the modes don't count as values, since they need every mode to be real. With every imaginary mode, which is 12.0% of all, taken as a real one of the same size, the sums over the zone give a mean frequency of 109 cm⁻¹, a zero-point energy of 20.2 meV per atom, and at 298 K an entropy of 46.4 and a heat capacity of 24.2 J/(K·mol of atoms). The lowest gap in the spectrum runs from 169 to 176 cm⁻¹.", "The remaining notes are on the crystal's structure and ground state.", "The crystal's relaxation moved far from the starting structure."]}, "run_times": {"this_property": ["Our DFT code, r²SCAN+rVV10 single point, 83 runs: from 14 s (10 atoms, 192 k-points) to 60 s (20 atoms, 96 k-points) on 16 vCPUs (AMD EPYC), summing to 54 min.", "phonopy, phonon spectrum and thermal properties from given force constants (10 atoms): 2 s on 4 vCPUs (AMD EPYC).", "phonopy, phonon density of states from given force constants (10 atoms): 1 s on 4 vCPUs (AMD EPYC).", "phonopy, phonon dispersion from given force constants (10 atoms): 1 s on 4 vCPUs (AMD EPYC).", "Together these used 14 vCPU-hours."]}}